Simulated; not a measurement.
{"formula": "Bi1.722In0.278Se3", "space_group": "R-3m", "property": "random alloy", "of": {"alloy": "(Bi1-xInx)2Se3", "x": 0.139}, "method": {"name": "r²SCAN+rVV10 on a special quasirandom cell of 90 atoms, at 0 K and without the entropy of mixing; the gap is HSE06's without spin–orbit coupling, self-consistent on one k-point, plus what a dense mesh adds in the end members, and with degenerate band edges averaged", "program": "The DFT code, and icet 4.0 for the arrangement", "known_error": "In our tests on 56 compounds of Tl, Pb or Bi, HSE06 without spin–orbit coupling missed the measured gap by 0.5 eV on average, and was usually too wide; in 15 alloys, mostly of tetrahedral semiconductors, its bowing was 0.2 eV off on average."}, "notes": ["The distances are means over each shared site's 6 nearest atoms.", "The formation energy is relative to rhombohedral Bi, fcc In and trigonal Se."], "structure": {"cell": {"a": 4.118, "c": 29.219}, "sites": [[{"Bi": 0.861, "In": 0.139}, "6c", 0, 0, 0.399], ["Se", "3a", 0, 0, 0], ["Se", "6c", 0, 0, 0.2154]], "relaxed_in": "r²SCAN+rVV10", "starting_structure": "one between the relaxed Bi2Se3 and In2Se3, both begun in the structure of Bi2Se3, which is a measured one from the Crystallography Open Database"}, "values": {"band_gap_eV": 1.15, "band_gap_with_spin_orbit_eV": null, "gap_type": "direct", "valence_top_at": "Γ", "conduction_bottom_at": "Γ", "bowing_at_this_x_eV": -1.7, "end_members_gaps_in_this_structure_eV": {"Bi2Se3": 0.82, "In2Se3": 0.59}, "mixing_energy_meV_per_atom": 3.1, "interaction_parameter_eV_per_shared_site": 0.064, "formation_energy_eV_per_atom": -0.466, "density_g_per_cm3": 7.3, "volume_Å3_per_atom": 28.61, "volume_above_vegards_law_percent": 0.2, "mean_nearest_neighbour_distances_Å": {"Bi–Se": 2.96, "In–Se": 2.82}}, "ground_state": {"method": "r²SCAN+rVV10", "program": "dft", "energy_above_hull_meV_per_atom": 5}, "notes_on_the_results": {"notes": ["The gap lies 0.2 eV above the line between the end members', which may come from a distortion that they weren't free to make, or from so small a cell's lack of the clusters that would narrow it. The bowing is in the same doubt.", "The gap with spin–orbit coupling has no value, since the coupling may have inverted r²SCAN+rVV10's bands, whose gap is 0.93 eV without it. Taken as it stands, the coupling's change of −0.61 eV would give 0.54 eV.", "The bowing is of the gap at Γ, which is 0.82 eV in Bi2Se3 and 1.70 in In2Se3.", "By a learned potential, In2Se3 would distort in this structure and gain 17 meV per atom. Its energy and volume leave that out, while the alloy's cell was free to distort, so the mixing energy may be too low, and the departure from Vegard's law may be the distortion's.", "The structure is the supercell's average, in Bi2Se3's symmetry, and the atoms lie up to 0.21 Å from its sites. A learned potential took the relaxation's first steps, and DFT finished it."]}, "run_times": {"this_property": ["r²SCAN+rVV10 single point, 4 runs (5 atoms, 100 k-points): from 5 s to 9 s (spin-polarised) on 4 vCPUs, summing to 29 s.", "r²SCAN+rVV10 relaxation, 2 runs (5 atoms): 16 s (338 k-points, 6 steps) and 17 s (121 k-points, 7 steps) on 4 vCPUs (Intel Xeon).", "r²SCAN+rVV10 single point with band energies, 2 runs (5 atoms, 200 k-points): 4 s (bands at 7 k-points) and 8 s (bands at 104 k-points) on 4 vCPUs (AMD EPYC 9R45).", "r²SCAN+rVV10+SOC single point with band energies (5 atoms, 100 k-points, bands at 9 k-points): 8 s on 4 vCPUs (AMD EPYC 9R45).", "r²SCAN+rVV10+SOC single point with density of states (5 atoms, 121 k-points, 968-point k-mesh for the density of states): 62 s on 16 vCPUs (AMD EPYC).", "The learned potential PET-MAD, first guess at the structure, which DFT may not use (5 atoms): 10 s on 4 vCPUs (AMD EPYC).", "r²SCAN+rVV10 relaxation, 3 runs (5 atoms): from 8 s (100 k-points, 4 steps) to 14 s (169 k-points, 7 steps) on 4 vCPUs (AMD EPYC), summing to 31 s.", "r²SCAN+rVV10 relaxation, 2 runs: 11 s (5 atoms, 392 k-points, 4 steps) and 3.0 min (90 atoms, 2×2×2 k-mesh, 5 steps) on 16 vCPUs (AMD EPYC).", "r²SCAN+rVV10 single point with band energies, 4 runs (5 atoms): from 6 s (18 k-points, bands at 7 k-points) to 11 s (242 k-points, bands at 105 k-points) on 4 vCPUs (AMD EPYC), summing to 31 s.", "r²SCAN+rVV10 single point with band energies (90 atoms, 1 k-point, bands at 7 k-points): 99 s on 16 vCPUs (AMD EPYC).", "The learned potential PET-MAD, relaxations of the shaken end members, with the choice of their supercell (90 atoms): 2.6 min on 4 vCPUs (AMD EPYC).", "HSE06 single point with band energies, 4 runs (5 atoms, bands at 7 k-points): from 17 s to 27 s (both of those: 121 k-points) on 16 vCPUs (AMD EPYC), summing to 90 s.", "icet and the learned potential PET-MAD, search for a special quasirandom structure, and its relaxation to start DFT from (90 atoms): 56 s on 4 vCPUs (AMD EPYC).", "r²SCAN+rVV10 single point, 2 runs (5 atoms, 144 k-points): 9 to 11 s each on 4 vCPUs (AMD EPYC).", "r²SCAN+rVV10+SOC single point with band energies, 2 runs (5 atoms, 18 k-points, bands at 7 k-points): 11 to 13 s each on 4 vCPUs (AMD EPYC).", "r²SCAN+rVV10+SOC single point with band energies (90 atoms, 1 k-point, bands at 1 k-point): 2.2 min on 16 vCPUs (AMD EPYC).", "HSE06 single point with unfolded bands (90 atoms, 1 k-point, bands at 2 k-points): 57 min on 32 vCPUs (AMD EPYC).", "Together these used 33 vCPU-hours.", "Of these, the runs added for a random alloy's supercell (methods run: r²SCAN+rVV10, a learned potential, HSE06, r²SCAN+rVV10+SOC) used 33 vCPU-hours.", "A calculation may also rest on runs that weren't added for it.", "Its runs, timed or not, include those on its pure end members."]}}